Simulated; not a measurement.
{"formula": "TaON", "space_group": "C2/m", "property": "core-level binding energy in X-ray photoemission", "of": {"line": "N 1s"}, "method": {"name": "HSE06 without the valence electrons' spin–orbit coupling, with a core electron taken out of one atom in a supercell of 72 atoms, and the valence electrons relaxed (ΔSCF)", "program": "dft", "known_error": "In our tests without moments, this calculation in HSE06 missed 25 measured lines of B to Ti by 0.45 eV on average, mostly on the low side."}, "notes": ["The hole leaves the supercell charged. The DFT code adds 0.31 eV for its periodic images, with the electrons' permittivity of 6.2 to 7.4 that it gives in r²SCAN.", "Counted from the valence band's top, an energy tells as much of that top as of the atom's charge, and a spectrum that is counted from the Fermi level would lie higher.", "The sites of N are numbered as the structure lists them, and a value without a site is the mean over its atoms.", "The energies are the calculation's own, with no measured line to set their scale. In the supercell, the DFT code's search for a lower state of the electrons was off. Satellites, vibrations and surfaces are left out.", "The remaining notes are on the crystal's structure and ground state.", "A real form can lie above another if it is made at high pressure or temperature. DFT can also misrank two forms, as r²SCAN puts rutile above anatase, and hcp Co above bcc.", "The gap in r²SCAN is typically 20 to 30% too narrow, by our tests."], "structure": {"cell": {"a": 13.063, "b": 3.857, "c": 6.722, "beta": 107.68}, "sites": [["Ta", "4i", 0.1023, 0, 0.2078], ["Ta", "4i", 0.1885, 0, 0.8049], ["O", "4i", 0.1403, 0, 0.5065], ["O", "4i", 0.3649, 0, 0.7892], ["N", "4i", 0.0543, 0, 0.863], ["N", "4i", 0.2586, 0, 0.1476]], "relaxed_in": "r²SCAN", "starting_structure": "a measured one from the Crystallography Open Database"}, "values": {"binding_energy_from_the_valence_band_top_eV": 393.64, "binding_energy_from_the_valence_band_top_by_site_eV": {"N1": 393.62, "N2": 393.67}, "counted_from": "the valence band's top"}, "ground_state": {"method": "r²SCAN", "program": "dft", "energy_above_hull_meV_per_atom": 42, "magnetic_order": "none"}, "notes_on_the_results": {"notes": ["The same calculation in plain r²SCAN gives a mean of 394.61 eV. Part of that difference is the core's own, and alike in all of the element's crystals.", "The remaining notes are on the crystal's structure and ground state.", "The crystal lies 42 meV per atom above another structure of this formula, a measured one (COD 1525454) in space group P2_1/c."]}, "run_times": {"this_property": ["HSE06 single point (12 atoms, 60 k-points): 52 s on 16 vCPUs (Intel Xeon).", "r²SCAN DFPT permittivity and Born charges with their ground state (12 atoms, 135 k-points, 135-point k-mesh for the density and further k-points of its own for the field's response): 13 s on 16 vCPUs (AMD EPYC).", "pydefect, image-charge correction: 2 s on 4 vCPUs (AMD EPYC).", "HSE06 ΔSCF core-level binding energy from a ground state and a spin-polarised core-hole run, 2 runs (72 atoms, 9 k-points): 11 to 26 min each on 32 vCPUs (AMD EPYC).", "r²SCAN single point (12 atoms, 54 k-points): 7 s on 4 vCPUs (Intel Xeon).", "r²SCAN ΔSCF core-level binding energy from a ground state and a spin-polarised core-hole run, 2 runs (72 atoms, 9 k-points): 51 to 52 s each on 16 vCPUs (AMD EPYC).", "Together these used 21 vCPU-hours."]}}